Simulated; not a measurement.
{"formula": "RbK2UTe4", "space_group": "P2/m", "property": "Bader charges", "method": {"name": "r²SCAN+rVV10, with Bader's analysis of the density", "program": "our DFT code", "known_error": "In our tests on over 100 crystals, our DFT code's and VASP's mean charges of an element differed by 0.01 e in the median, and by about 0.3 e at most, in perchlorates, where our DFT code's match a calculation with all the electrons."}, "notes": ["Sites are numbered by element in the order of the structure's list, and are given only where an element's atoms differ by 0.05 e or more.", "A Bader charge is not an oxidation state: in a salt it's usually smaller, and in an alloy it also counts how the atoms share the space.", "Our own script averages the atoms' charges, and gives any maximum of the density on a bond between two like atoms of a non-metal or metalloid to those atoms.", "The values leave out spin–orbit coupling.", "The remaining notes are on the crystal's structure and ground state.", "A partly filled 5f shell has several states in r²SCAN, and a calculation can end in one that is up to 0.1 eV per atom above the lowest, with another gap and another ranking of the magnetic orders.", "The ground state's moments on uranium are the spins alone, without the orbital moments that spin–orbit coupling brings. The real moments on uranium, and their order, may be quite different, or they may vanish.", "r²SCAN+rVV10 can choose the wrong magnetic order, or give one to a crystal that really has none."], "caution": "The crystal's structure or ground state is in some doubt; see the notes after the results.", "structure": {"cell": {"a": 8.341, "b": 4.654, "c": 8.612, "beta": 108.21}, "sites": [["Rb", "1a", 0, 0, 0], ["K", "1e", 0.5, 0.5, 0], ["K", "1g", 0.5, 0, 0.5], ["U", "1f", 0, 0.5, 0.5], ["Te", "2m", 0.2086, 0, 0.7026], ["Te", "2n", 0.219, 0.5, 0.2936]], "relaxed_in": "r²SCAN+rVV10", "starting_structure": "a calculated one from the Alexandria database"}, "values": {"mean_charges_e": {"Rb": 0.75, "K": 0.8, "U": 1.79, "Te": -1.04}, "charges_of_unlike_sites_e": {"K1": 0.84, "K2": 0.77}, "mean_basin_volumes_Å3": {"Rb": 28.1, "K": 24.1, "U": 22.8, "Te": 54.3}}, "ground_state": {"method": "r²SCAN+rVV10", "program": "our DFT code", "energy_above_hull_meV_per_atom": 82, "magnetic_order": "antiferromagnetic"}, "notes_on_the_results": {"notes": ["The remaining notes are on the crystal's structure and ground state.", "In r²SCAN+rVV10, a gap as narrow as this crystal's is often half the real one, or less."]}, "run_times": {"this_property": ["Our DFT code, r²SCAN+rVV10 single point with Bader charges (16 atoms, 144 k-points, spin-polarised): 2.5 min on 16 vCPUs (Intel Xeon)."]}}